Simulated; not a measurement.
{"formula": "Cs2NpO4(O2)", "space_group": "Immm", "property": "band gap", "method": {"name": "HSE06, without phonons or spin–orbit coupling, but for the values that name the coupling", "program": "dft", "known_error": "We have no test on such magnets, and in our tests on 44 magnetic insulators of 3d metals HSE06 missed the measured gap by 0.7 eV on average."}, "notes": ["Whether the gap is direct is judged in the zone of the magnetic cell, which is twice as large as the crystal's primitive cell and folds its bands.", "That is with the moments along c, and is only an estimate, since a magnet's band edges may be other states in the two methods.", "The remaining notes are on the crystal's structure and ground state.", "r²SCAN can choose the wrong magnetic order, or give one to a crystal that really has none."], "values": {"band_gap_eV": 2.7, "gap_type": "direct", "least_direct_gap_eV": 2.7, "band_gap_with_spin_orbit_eV": 2.57, "sizes_of_the_largest_moments_within_atomic_spheres_μB": {"O": 0.32}}, "structure": {"cell": {"a": 5.011, "b": 6.319, "c": 12.263}, "sites": [["Cs", "4i", 0, 0, 0.3353], ["Np", "2a", 0, 0, 0], ["O", "4h", 0, 0.3949, 0.5], ["O", "8l", 0, 0.2035, 0.1116]], "relaxed_in": "r²SCAN", "starting_structure": "a calculated one from the Alexandria database"}, "ground_state": {"method": "r²SCAN", "program": "dft", "energy_above_hull_meV_per_atom": 72, "band_gap_eV": 1.01, "band_gap_with_spin_orbit_eV": 0.88, "magnetic_order": "antiferromagnetic"}, "notes_on_the_results": {"notes": ["The gap with spin–orbit coupling is HSE06's, less the 0.13 eV that the coupling takes from the gap in r²SCAN on this structure."]}, "run_times": {"this_property": ["HSE06 single point with band energies (18 atoms, 3×3×3 k-mesh, bands at 8 k-points, spin-polarised): 16 min on 16 vCPUs (Intel Xeon)."]}}